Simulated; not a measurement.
{"series": "Co(EtCp)* + H* → Co* + EtCpH* (EtCpH is 1-ethylcyclopentadiene, C7H10) (EtCp is ethylcyclopentadienyl, C7H9), on the clean faces of conductors", "what_changes": "the face", "about": "These values are gathered from the members' own records, and the series may have further members that aren't given here. A pair of members is compared in the methods that have both. The methods disagree on it if two put it in opposite orders, each by more than any stated margin, and it's otherwise too close to tell if one is within that margin. Signs are counted likewise. A percentage is null where the mean size is within the margin. Agreement between methods doesn't show that they're right.", "quantities": [{"quantity": "the reaction's energy, in eV", "methods_and_checks": ["Plane-wave PAW DFT. rev-vdW-DF2 made the structures and vibrations, from starts that learned potentials proposed, and r²SCAN+rVV10, optB88-vdW and RPBE are single points on those structures. optB88-vdW is close kin to rev-vdW-DF2, so their agreement shows little, and RPBE has no dispersion, so it binds large fragments too weakly. A star marks what is adsorbed. Each fragment is alone in its cell on a clean face, where a film that grows is crowded and rough. Energies are electronic, with no zero-point energy unless they say so. Against 9 binding energies of H, O and small molecules on Ru, Rh and Ir, derived from measurements, the mean absolute error was 0.33 eV (29% of the mean size) in rev-vdW-DF2, 0.49 (43%) in r²SCAN+rVV10, 0.33 (29%) in optB88-vdW and 0.29 (25%) in RPBE. In rev-vdW-DF2, all of them were too strong. RPBE's error is mostly that of NH₃ and two alkanes, which it binds too weakly or not at all. In rev-vdW-DF2, 7 differences between them of over 0.2 eV (0.61 on average) were 25% off, and 100% had the right sign. So rev-vdW-DF2 missed our pass mark (0.2 eV and 25%, with differences under 50% off and 85% right in sign). Trends between faces are barely tested. No measured case had a halogen, a precursor or a large ligand, or was on Mo or a compound. In all 26 whole reactions that were checked against tabulated enthalpies (of metal halides, carbonyls and RuO₄), all four methods put the way from the gaseous precursor to the film too far uphill, by a mean 1.6 to 1.9 eV a molecule (47% to 57% of the mean size). Their spread doesn't show this error, and how it's shared among the steps is unknown."], "members": [{"member": "Co(0001)", "rev-vdW-DF2": 0.81, "r²SCAN+rVV10": 0.79, "optB88-vdW": 0.9, "RPBE": 1.36}, {"member": "CoAl(110)", "note": "Co(EtCp)* has a moment, but r²SCAN+rVV10 would make the whole slab a magnet. So that method ran without spin, and its energy includes rev-vdW-DF2's change with spin, of -0.03 eV. Co* has a moment, but r²SCAN+rVV10 would make the whole slab a magnet. So that method ran without spin, and its energy includes rev-vdW-DF2's change with spin, of -0.68 eV. Co* has a moment in RPBE that differs from rev-vdW-DF2's by over 2 μB, so that energy may include the slab's own magnetism. Co* had the program's warning on its electronic state: unconfirmed state.", "rev-vdW-DF2": 0.95, "optB88-vdW": 1.06, "RPBE": 1.38}, {"member": "CoSi₂(110)", "rev-vdW-DF2": -0.58, "r²SCAN+rVV10": -0.55, "optB88-vdW": -0.5, "RPBE": 0.03}, {"member": "CoSi₂(111)", "rev-vdW-DF2": 1.04, "r²SCAN+rVV10": 0.97, "optB88-vdW": 1.03, "RPBE": 1.26}]}, {"quantity": "the barrier, as the rise from the reactants to the highest of them, the top and the products, in eV", "methods_and_checks": ["Plane-wave PAW DFT. rev-vdW-DF2 made the structures and vibrations, from starts that learned potentials proposed, and r²SCAN+rVV10, optB88-vdW and RPBE are single points on those structures. optB88-vdW is close kin to rev-vdW-DF2, so their agreement shows little, and RPBE has no dispersion, so it binds large fragments too weakly. A star marks what is adsorbed. Each fragment is alone in its cell on a clean face, where a film that grows is crowded and rough. Energies are electronic, with no zero-point energy unless they say so. Against 15 barriers of small molecules on Ru, Rh, Ir and NiAl, derived from measurements (three are those of functionals that match molecular beams, one of them RPBE), the mean absolute error was 0.41 eV (46% of the mean size) in rev-vdW-DF2, 0.50 (55%) in r²SCAN+rVV10, 0.35 (39%) in optB88-vdW and 0.16 (18%) in RPBE. On average rev-vdW-DF2 put the 7 from the gas 0.56 eV (77%) too low, the 5 splittings on the surface 0.29 eV (31%) too low and the 3 recombinations 0.28 eV (22%) too high. In rev-vdW-DF2, 29 differences between them of over 0.2 eV (0.87 on average) were 58% off, and 86% had the right sign. So rev-vdW-DF2 missed our pass mark (0.2 eV and 25%, with differences under 50% off and 85% right in sign). RPBE met it. Trends between faces are barely tested. No measured case had a halogen, a precursor or a large ligand, or was on Mo or a silicide. In all 26 whole reactions that were checked against tabulated enthalpies (of metal halides, carbonyls and RuO₄), all four methods put the way from the gaseous precursor to the film too far uphill, by a mean 1.6 to 1.9 eV a molecule (47% to 57% of the mean size). Their spread doesn't show this error, and how it's shared among the steps is unknown."], "members": [{"member": "Co(0001)", "note": "On the lowest proposed path DFT couldn't converge this step's saddle, so the barrier is only an estimate, which may be too high or too low.", "r²SCAN+rVV10": 2.32, "optB88-vdW": 2.12, "RPBE": 2.87}, {"member": "CoAl(110)", "note": "Co(EtCp)* has a moment, but r²SCAN+rVV10 would make the whole slab a magnet. So that method ran without spin, and its energy includes rev-vdW-DF2's change with spin, of -0.03 eV. Co* has a moment, but r²SCAN+rVV10 would make the whole slab a magnet. So that method ran without spin, and its energy includes rev-vdW-DF2's change with spin, of -0.68 eV. Co* has a moment in RPBE that differs from rev-vdW-DF2's by over 2 μB, so that energy may include the slab's own magnetism. Co* had the program's warning on its electronic state: unconfirmed state. The top has a moment, but r²SCAN+rVV10 would make the whole slab a magnet. So that method ran without spin, and its energy includes rev-vdW-DF2's change with spin, of -0.49 eV. ", "rev-vdW-DF2": 2.01, "optB88-vdW": 2.06, "RPBE": 2.39}, {"member": "CoSi₂(110)", "rev-vdW-DF2": 0.81, "r²SCAN+rVV10": 1.01, "optB88-vdW": 1.02, "RPBE": 1.1}, {"member": "CoSi₂(111)", "note": "The saddle's mode hardly changes the reacting Co–C or C–H distance, so it's mainly another motion, such as a turn, a slide or an approach to the slab. ", "rev-vdW-DF2": 1.91, "r²SCAN+rVV10": 2.34, "optB88-vdW": 1.75, "RPBE": 1.71}]}]}